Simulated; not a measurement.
{"formula": "Cs2TlCuF6", "space_group": "Fm-3m", "property": "band gap", "method": {"name": "HSE06, without phonons or spin–orbit coupling, but for the values that name the coupling", "program": "dft", "known_error": "In our tests on 44 magnetic insulators of 3d metals, HSE06 missed the measured gap, mostly an edge of absorption, by 0.7 eV on average, and was usually too wide."}, "notes": ["Whether the gap is direct is judged in the zone of the magnetic cell, which is twice as large as the crystal's primitive cell and folds its bands.", "That is with the moments along c, and is only an estimate, since a magnet's band edges may be other states in the two methods.", "The remaining notes are on the crystal's structure and ground state.", "r²SCAN can choose the wrong magnetic order, or give one to a crystal that really has none."], "caution": "The crystal's structure or ground state is in some doubt; see the notes after the results.", "values": {"band_gap_eV": 1.7, "gap_type": "direct", "least_direct_gap_eV": 1.7, "band_gap_with_spin_orbit_eV": 1.68}, "structure": {"cell": {"a": 9.024}, "sites": [["Cs", "8c", 0.25, 0.25, 0.25], ["Tl", "4a", 0, 0, 0], ["Cu", "4b", 0.5, 0.5, 0.5], ["F", "24e", 0.2871, 0, 0]], "relaxed_in": "r²SCAN", "starting_structure": "a calculated one from the Open Quantum Materials Database"}, "ground_state": {"method": "r²SCAN", "program": "dft", "energy_above_hull_meV_per_atom": 26, "band_gap_eV": 0.78, "band_gap_with_spin_orbit_eV": 0.76, "magnetic_order": "antiferromagnetic"}, "notes_on_the_results": {"notes": ["The gap with spin–orbit coupling is HSE06's, less the 0.02 eV that the coupling takes from the gap in r²SCAN on this structure.", "The remaining notes are on the crystal's structure and ground state.", "In its magnetic order, a distortion strains the crystal by up to 0.2%, which is averaged out in the structure that is given."]}, "run_times": {"this_property": ["HSE06 single point with band energies (20 atoms, 25 k-points, bands at 3 k-points, spin-polarised): 50 s on 16 vCPUs (Intel Xeon)."]}}